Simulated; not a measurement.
{"formula": "NbPSe", "space_group": "Immm", "property": "phonon-limited electrical resistivity", "method": {"name": "Harmonic phonons and their coupling to the electrons by linear response in r²SCAN, without spin–orbit coupling, and then the Boltzmann equation, whose result our own script scales to the converged plasma energy", "program": "dft", "known_error": "In our tests it gave 0.35 to 1.6 times the measured resistivities of 37 compounds, and typically 0.85 times."}, "notes": ["The mesh of phonons stands for a supercell 12 Å wide. The electrons' smearing of 0.4 eV, with which the phonons were calculated, can hide a weak charge-density wave. For the sums over the Fermi surface, the phonons and their coupling were interpolated onto a much denser mesh.", "The resistivity that is given without an axis is the inverse of the conductivity's mean over directions, the mean free path is a mean too, and the plasma energy a root mean square.", "In our tests on 20 superconductors, λ in r²SCAN was typically 1.5 times the value inferred from experiment."], "caution": "Some of these results are doubtful; see the notes after them.", "values": {"resistivity_300K_microohm_cm": 55, "resistivity_by_axis_300K_microohm_cm": {"a": 50, "b": 44, "c": 89}, "resistivity_rise_300K_percent_per_K": 0.39, "resistivity_77K_microohm_cm": 6.3, "resistivity_of_8nm_wire_along_best_of_three_axes_300K_microohm_cm": 59, "current_weighted_mean_free_path_300K_nm": 4.7, "drude_lifetime_300K_fs": 10, "electronic_thermal_conductivity_by_wiedemann_franz_300K_W_per_m_K": 13, "plasma_energy_eV": 3.0, "plasma_energy_by_axis_eV": {"a": 3.2, "b": 3.4, "c": 2.2}, "root_mean_square_fermi_speed_1e6_m_per_s": 0.42, "states_of_both_spins_at_fermi_level_per_eV_per_atom": 0.33, "electron_phonon_coupling_lambda": 0.42, "transport_electron_phonon_coupling": 0.46, "phonon_energy_below_which_half_of_the_transport_coupling_lies_meV": 23, "phonon_energy_below_which_half_of_the_resistivity_at_77K_lies_meV": 17}, "structure": {"cell": {"a": 3.515, "b": 4.834, "c": 12.423}, "sites": [["Nb", "4i", 0, 0, 0.3841], ["P", "4g", 0, 0.237, 0], ["Se", "4j", 0.5, 0, 0.2131]], "relaxed_in": "r²SCAN", "starting_structure": "a measured one from the Crystallography Open Database"}, "ground_state": {"method": "r²SCAN", "program": "dft", "energy_above_hull_meV_per_atom": 57, "magnetic_order": "none"}, "notes_on_the_results": {"notes": ["The density of states is averaged over much less than 0.1 eV, and a mean over that range differs from it.", "In μΩ cm, the resistivity is 1207 times the transport coupling, λ_tr, over the square of the plasma energy in eV, times 0.91 for how fully 300 K excites the phonons, and times 0.97 for the rest: the current favours the states that scatter least, and the bands change within kT of the Fermi level. The rise with temperature and the value at 77 K are by Ziman's formula, which at 77 K lay 10 to 80% above the full Boltzmann equation in our tests.", "The wire is a square one along b, the best of three directions at right angles, whose walls scatter every electron diffusely. Wires in other directions may differ: in our two tests on cubic metals, they gave up to 7% more in NiAl, and about twice as much in ReO₃.", "The mean free path isn't scaled to the converged plasma energy, and its convergence with the mesh for the Fermi surface wasn't checked. With an eighth of the points on the mesh for the Fermi surface, the resistivity comes out within 1%, and the wire's differs by under 1%. The full mesh's density of states is within 3% of the converged one. The phonons' own mesh wasn't refined. The phonons were calculated directly at none of the wavevectors that would double the primitive cell, so an instability there could be missed."]}, "run_times": {"this_property": ["r²SCAN single point (6 atoms, 96 k-points): 3 s on 4 vCPUs (Intel Xeon 6975P-C).", "r²SCAN single point (6 atoms, 800 k-points): 6 s on 16 vCPUs (AMD EPYC).", "r²SCAN relaxation (6 atoms, 384 k-points, 2 steps): 12 s on 4 vCPUs (Intel Xeon Platinum 8488C).", "r²SCAN DFPT electron–phonon coupling with its ground state, Boltzmann resistivity and Eliashberg equations (6 atoms, 405 k-points, 15-point q-mesh, 7,680-point fine k- and q-mesh): 24 min on 60 vCPUs (Intel Xeon).", "Together these used 24 vCPU-hours."]}}